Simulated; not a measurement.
{"formula": "HgGa2S4", "space_group": "I-4", "property": "relaxed structure and ground state", "method": {"name": "vdW-DF2", "program": "VASP 6.6.1", "in_general": "The crystal is relaxed with density functional theory in VASP, a plane-wave PAW code, using vdW-DF2, a nonlocal van der Waals functional, with spin. DFT starts from a learned potential's guess (PET-MAD or PET-OMat) where that lies near the starting structure, and from the starting structure too where the guess goes far. A few collinear magnetic orders are tried wherever a moment survives, and the relaxation keeps the starting symmetry unless such an order lowers it. All this is at 0 K, for perfectly ordered crystals, without zero-point energy, spin–orbit coupling or a Hubbard U. VASP gives the energies, forces and stresses, and our own optimiser moves the atoms and the cell, with the stress corrected for the finite cutoff."}, "structure": {"cell": {"a": 5.783, "c": 10.595}, "sites": [["Hg", "2a", 0, 0, 0], ["Ga", "2b", 0, 0, 0.5], ["Ga", "2c", 0, 0.5, 0.25], ["S", "8g", 0.2272, 0.2264, 0.6384]], "relaxed_in": "vdW-DF2", "starting_structure": "a measured one from the Crystallography Open Database", "before_relaxation": {"space_group": "I-4", "cell": {"a": 5.511, "c": 10.239}, "sites": [["Hg", "2a", 0, 0, 0], ["Ga", "2b", 0, 0, 0.5], ["Ga", "2c", 0, 0.5, 0.25], ["S", "8g", 0.2282, 0.2325, 0.6374]]}}, "values": {"volume_Å3_per_atom": 25.31, "density_g_per_cm3": 4.39, "formation_energy_eV_per_atom": -0.528, "band_gap_eV": 1.14, "least_direct_gap_eV": 1.14, "magnetic_order": "none"}, "measured": ["Measured at an unlisted temperature: a = 5.511 Å and c = 10.239 Å (Schwer and Krämer, Zeitschrift für Kristallographie 190, 103, 1990; COD 8104319). The relaxed volume is 13.9% larger. In the measured cell, the relaxed fractional coordinates put every atom within 0.04 Å of its measured place."], "notes_on_the_results": {"notes": ["Relaxed HgGa₂S₄: space group I-4, 7 atoms in the primitive cell, 25.31 Å³ per atom, 4.39 g/cm³", "Neighbours: Hg has 4 S at 2.67 Å [HgS₄ tetrahedron]. Ga1 has 4 S at 2.36 Å [GaS₄ tetrahedron, angles 103 to 113°]. Ga2 has 4 S at 2.37 Å [GaS₄ tetrahedron, angles 104 to 120°]. S has 2 Ga at 2.36 and 2.37 Å (112° apart) and 1 Hg at 2.67 Å. The shortest Hg–Ga distance is 3.92 Å and Ga–Ga 3.92 Å.", "Formation energy: −0.528 eV per atom, from fcc Hg (space group Fm-3m, not its usual form), α-Ga (space group Cmce) and orthorhombic S₈ (space group Fddd).", "Magnetism: no moments survive from a start with parallel spins.", "Band gap (vdW-DF2): 1.14 eV, direct, at Γ."]}, "run_times": {"this_calculation": ["VASP, vdW-DF2 single point, 2 runs (7 atoms): 30 s (32 k-points, spin-polarised, light settings) and 54 s (5×5×5 k-mesh) on 16 vCPUs.", "The learned potential PET-OMat, finite-difference Hessian to precondition DFT's relaxation (7 atoms): 9 s on 4 vCPUs (Intel Xeon).", "VASP, vdW-DF2 relaxation (7 atoms, 32 k-points, 3 steps): 54 s on 16 vCPUs (AMD EPYC).", "VASP, vdW-DF2 single point with band energies (7 atoms, 4×4×4 k-mesh, bands at 80 k-points): 56 s on 16 vCPUs (Intel Xeon).", "Together these used 52 vCPU-minutes."]}}